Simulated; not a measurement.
{"formula": "GaCrTi3Se8", "space_group": "R3m", "property": "band gap", "method": {"name": "HSE06, without phonons or spin–orbit coupling", "program": "dft", "known_error": "In our tests on 44 magnetic insulators of 3d metals, HSE06 missed the measured gap, mostly an edge of absorption, by 0.7 eV on average, and was usually too wide."}, "notes": ["Whether the gap is direct is judged in the zone of the magnetic cell, which is twice as large as the crystal's primitive cell and folds its bands.", "HSE06 can open a false gap in a magnetic chalcogenide, pnictide or intermetallic compound of V, Cr, Fe, Co or Ni that is really a metal, or make a real gap far too wide: in one of our tests three times the measured one.", "The remaining notes are on the crystal's structure and ground state.", "r²SCAN can choose the wrong magnetic order, or give one to a crystal that really has none."], "caution": "The crystal's structure or ground state is in some doubt; see the notes after the results.", "structure": {"cell": {"a": 7.391, "c": 18.19}, "sites": [["Ga", "3a", 0, 0, 0], ["Cr", "3a", 0, 0, 0.3777], ["Ti", "9b", 0.1879, 0.8121, 0.1995], ["Se", "3a", 0, 0, 0.1321], ["Se", "3a", 0, 0, 0.6242], ["Se", "9b", 0.1671, 0.8329, 0.453], ["Se", "9b", 0.1787, 0.8213, 0.9528]], "relaxed_in": "r²SCAN", "starting_structure": "a guess, made by putting other elements into another crystal's structure, and relaxing or resizing it with learned potentials"}, "values": {"band_gap_eV": 1.02, "gap_type": "indirect", "least_direct_gap_eV": 1.17}, "ground_state": {"method": "r²SCAN", "program": "dft", "energy_above_hull_meV_per_atom": 1, "band_gap_eV": 0.15, "magnetic_order": "antiferromagnetic"}, "notes_on_the_results": {"notes": ["The remaining notes are on the crystal's structure and ground state.", "In its magnetic order, a distortion shifts atoms by up to 0.06 Å, which is averaged out in the structure that is given.", "Calculated moments can open a gap as narrow as this crystal's in one that is really a metal, as r²SCAN's do in TaSe₂, though a real gap may also be wider."]}, "run_times": {"this_property": ["HSE06 single point with band energies (26 atoms, 18 k-points, bands at 7 k-points, spin-polarised): 3.5 min on 32 vCPUs (AMD EPYC)."]}}